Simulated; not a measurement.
{"material": "amorphous Ge₃₄Sb₂₀Te₃₀S₁₆", "family": "selector and phase-change alloys", "design": {"base": "Ge", "second": "Te", "second_percent": 30, "third": "Sb", "third_percent": 20, "fourth": "S", "fourth_percent": 16}, "nominal_atomic_percent": {"Ge": 34.0, "S": 16.0, "Sb": 20.0, "Te": 30.0}, "method": "One cell of this glass, which learned potentials quenched from the melt and DFT then relaxed. One cell's values scatter about the glass's. The melts were cooled under a load, which was chosen to bring six trial glasses near their measured densities. So fast a quench leaves more disorder than a real glass has, and the composition may really crystallise or unmix. VASP then calculated the cells in r²SCAN+rVV10 at one k-point, without spin. A cell counts as relaxed if no force is over 0.15 eV/Å. A learned potential proposes how the ions follow a strain or a field, and directions in which it slides are pinned. That can leave one cell's modulus a fifth too high. The moduli are Voigt's averages, an upper bound. Neighbours are counted within 0.4 Å of the sum of their covalent radii but not across four-membered rings, and their means are over the atoms. The mean bond length averages each kind of bond's median. The formation energy is from the elements' crystals and molecules, whose runs had their own cutoff and k-meshes, with no correction. The electrons' responses are plain r²SCAN's. The spectrum is of independent electrons on a finer mesh, with the empty bands raised by HSE06's shift. Tauc's line is fitted where α is 100,000 to 400,000 per cm. The index is at 1550 nm, from that spectrum alone. The index leaves out the defects' absorption, below the Tauc gap or under 0.25 eV in r²SCAN. A nearly gapless cell's index can be a fifth from the others'.", "check_against_measurements": {"summary": "Against measurements on chalcogenide films and glasses, this method's mean error, and its root-mean-square error in a change, were: density 3% low and 4% (32 cases, and 1 with no value); Young's modulus 14% low and 20% (32 cases); index 7% high and 11% (18 cases); dielectric constant κ 4% high and 24% (8 cases, and 2 with no value); Tauc gap 22% low and 29% (27 cases). Over amorphous materials of all sorts, they were 1% high and 2% for 50 bond lengths, and 1% high and 13% for 53 coordination numbers. Between like materials the Tauc gap did no better than predicting no change. There were too few cases to judge dielectric constant κ. No formation energy or thermal conductivity was compared.", "properties": {"density": {"bar": "met", "least_change_taken_as_resolved": "10%"}, "Young's modulus": {"bar": "missed, with an error in a change of 20%, against a bar of 13% and 44% for predicting no change", "least_change_taken_as_resolved": "22%"}, "refractive index": {"bar": "missed, with an error in a change of 11%, against a bar of 3.5% and 22% for predicting no change", "least_change_taken_as_resolved": "13%"}, "mean bond length": {"bar": "missed, with an error in a change of 2.7% among films, against a bar of 2% and 22% for predicting no change", "least_change_taken_as_resolved": "4%"}, "mean coordination number": {"bar": "missed, with an error in a change of 13% (15% among films), against a bar of 10% and 69% for predicting no change", "least_change_taken_as_resolved": "17%"}}, "failed": {"Tauc gap, between like materials": "an error in a change of 29%, against a bar of 9% and 24% for predicting no change"}}, "atoms_in_the_cell": {"Ge": 34, "S": 16, "Sb": 20, "Te": 30}, "density_g_per_cm3": 5.306, "youngs_modulus_gpa": 33.022, "mean_coordination": 2.9, "mean_bond_length_angstrom": 2.653, "formation_energy_ev_per_atom": -0.008, "refractive_index": 4.421, "bulk_modulus_gpa": 24.805, "shear_modulus_gpa": 12.918, "hse06_gap_between_levels_at_gamma_ev": 0.583, "failures": ["It gave no response to a field. Its gap in r²SCAN is under 0.25 eV, which is too narrow for a finite field."], "structure_from_the_learned_potential": {"cubic_cell_side_angstrom": 14.243, "positions_angstrom": {"Ge": [[3.017, 13.791, 10.001], [8.679, 1.516, 11.948], [5.894, 7.841, 7.728], [3.771, 3.952, 3.626], [13.839, 5.281, 3.203], [13.786, 7.993, 0.558], [8.833, 9.467, 6.062], [12.749, 3.485, 4.559], [11.862, 11.118, 4.328], [1.722, 10.617, 12.297], [11.863, 6.649, 6.102], [10.85, 0.308, 0.892], [13.406, 12.368, 7.657], [8.523, 13.926, 3.301], [3.644, 9.16, 1.201], [3.526, 10.738, 9.049], [6.43, 6.586, 11.84], [1.386, 2.898, 8.698], [8.56, 14.155, 8.249], [7.054, 4.117, 9.137], [9.371, 4.05, 6.679], [1.487, 4.627, 6.825], [7.337, 10.314, 2.471], [7.7, 0.086, 5.673], [13.194, 8.389, 7.623], [10.632, 7.628, 2.803], [9.833, 10.617, 8.004], [4.865, 7.934, 13.463], [1.761, 12.113, 0.035], [7.883, 4.58, 0.882], [12.061, 3.361, 8.338], [3.104, 5.533, 10.237], [6.8, 6.773, 3.851], [5.985, 1.467, 2.749]], "S": [[5.526, 4.624, 11.027], [10.755, 8.996, 4.885], [6.896, 2.624, 14.16], [7.723, 7.506, 6.162], [13.236, 4.532, 6.646], [4.709, 12.706, 9.025], [13.644, 1.768, 8.72], [1.827, 3.627, 10.752], [8.271, 5.726, 12.981], [6.616, 13.579, 2.109], [10.614, 2.134, 7.12], [8.326, 8.052, 2.488], [9.059, 3.768, 10.236], [9.52, 1.488, 2.462], [13.407, 7.144, 4.433], [2.638, 1.009, 8.298]], "Sb": [[1.457, 0.424, 13.671], [13.735, 0.05, 11.6], [1.212, 8.968, 2.442], [0.327, 8.303, 12.238], [4.169, 11.787, 1.056], [4.939, 2.223, 6.984], [1.173, 11.84, 9.93], [5.732, 11.791, 12.809], [0.411, 14.097, 5.825], [4.344, 9.909, 6.659], [4.58, 3.411, 13.83], [12.297, 0.793, 4.434], [10.423, 5.521, 9.225], [4.121, 9.802, 11.52], [12.674, 2.848, 11.953], [10.086, 12.105, 11.695], [2.41, 7.78, 6.316], [9.716, 7.724, 12.428], [12.57, 5.591, 0.864], [0.064, 11.647, 2.049]], "Te": [[4.98, 8.814, 3.473], [7.304, 9.623, 13.781], [5.374, 5.721, 1.142], [7.344, 2.888, 5.425], [5.033, 0.052, 5.163], [9.966, 11.937, 2.433], [6.453, 1.397, 9.336], [11.93, 6.046, 11.616], [1.94, 2.641, 5.117], [8.471, 13.476, 13.531], [10.609, 0.228, 10.236], [1.186, 7.695, 8.93], [4.48, 5.833, 6.604], [0.198, 3.851, 13.906], [7.26, 11.276, 5.265], [3.922, 0.502, 12.238], [13.375, 1.155, 1.9], [2.075, 5.654, 2.505], [3.467, 1.846, 1.766], [7.775, 11.666, 9.195], [12.556, 12.329, 13.205], [10.346, 4.6, 4.199], [8.037, 7.7, 9.991], [0.07, 10.322, 6.213], [10.826, 12.545, 6.473], [11.569, 9.362, 0.793], [11.7, 9.6, 9.517], [10.482, 2.678, 13.678], [1.937, 12.725, 3.855], [2.482, 6.479, 12.776]]}}, "structure_relaxed_by_dft": {"cubic_cell_side_angstrom": 14.249, "positions_angstrom": {"Ge": [[2.94, 13.879, 9.967], [8.375, 1.852, 12.45], [5.627, 7.788, 7.742], [3.719, 4.05, 3.469], [13.78, 5.223, 3.022], [13.804, 8.021, 0.502], [8.827, 9.439, 6.197], [13.765, 2.872, 4.002], [11.868, 10.98, 4.409], [1.826, 10.724, 12.325], [11.83, 6.324, 5.928], [10.808, 0.322, 1.062], [13.355, 12.218, 7.713], [8.641, 13.927, 3.586], [3.711, 9.197, 1.081], [3.347, 10.802, 8.941], [6.648, 6.592, 11.947], [1.159, 2.939, 8.656], [8.654, 14.246, 8.362], [7.097, 4.252, 9.261], [9.142, 3.997, 6.525], [1.284, 4.669, 6.791], [7.394, 10.379, 2.199], [7.728, 13.667, 5.946], [12.968, 8.017, 8.084], [10.509, 7.629, 2.787], [9.799, 10.681, 8.136], [4.943, 7.992, 13.3], [1.947, 12.258, 0.059], [8.074, 4.883, 0.879], [11.928, 3.291, 8.081], [2.892, 5.602, 10.07], [6.71, 6.884, 3.945], [5.586, 1.151, 3.456]], "S": [[5.7, 4.634, 11.262], [10.666, 8.952, 4.92], [7.078, 2.723, 0.101], [7.588, 7.556, 6.249], [13.185, 4.366, 6.457], [4.567, 12.763, 8.902], [13.471, 1.723, 8.664], [1.425, 3.833, 10.667], [8.503, 6.042, 13.108], [6.728, 13.812, 2.36], [10.414, 2.078, 6.897], [8.229, 8.099, 2.449], [9.125, 3.714, 10.239], [9.708, 1.486, 2.828], [13.396, 7.008, 4.358], [2.596, 1.186, 8.363]], "Sb": [[1.668, 0.588, 13.689], [13.633, 0.06, 11.685], [1.258, 8.977, 2.357], [0.466, 8.369, 12.216], [4.401, 11.808, 0.935], [4.975, 2.315, 6.947], [1.062, 11.958, 10.001], [5.835, 11.904, 12.653], [0.642, 13.772, 5.966], [4.149, 9.823, 6.557], [4.796, 3.48, 13.764], [12.552, 0.52, 4.61], [10.372, 5.413, 9.017], [4.198, 9.873, 11.428], [12.561, 2.8, 11.936], [10.068, 12.192, 11.911], [2.185, 7.737, 6.194], [10.132, 8.179, 11.855], [12.467, 5.647, 0.727], [0.194, 11.649, 1.999]], "Te": [[4.894, 8.948, 3.457], [7.421, 9.74, 13.648], [5.441, 5.753, 1.177], [7.069, 2.977, 5.07], [4.924, 13.989, 5.709], [9.947, 11.901, 2.495], [6.471, 1.495, 9.252], [12.062, 6.16, 11.27], [1.978, 2.636, 5.056], [8.479, 13.669, 13.761], [10.988, 0.005, 10.224], [1.347, 7.793, 9.047], [4.397, 5.87, 6.253], [0.093, 3.866, 13.863], [7.115, 11.14, 5.277], [4.043, 0.623, 12.134], [13.632, 1.083, 1.997], [2.005, 5.646, 2.233], [3.598, 1.734, 1.67], [7.759, 11.734, 9.33], [12.592, 12.284, 13.356], [10.151, 4.995, 4.213], [8.01, 7.619, 9.89], [13.988, 9.956, 6.45], [10.776, 12.531, 6.459], [11.525, 9.351, 0.626], [11.694, 9.89, 9.815], [10.522, 2.776, 13.876], [2.062, 12.329, 4.001], [2.582, 6.488, 12.701]]}}, "run_times": ["melt and quench on a learned NEP in LAMMPS, and an anneal on PET-MAD-S 1.6, 6 runs (100 atoms): 1,198 to 1,235 s each on 4 vCPUs (AMD EPYC).", "r²SCAN+rVV10 relaxation in VASP, 6 runs (100 atoms): 806 to 2,701 s each on 16 vCPUs (AMD EPYC, Intel Xeon).", "r²SCAN response to a field in VASP, 2 runs (100 atoms): 3,920 to 4,290 s each on 16 vCPUs (AMD EPYC).", "r²SCAN+rVV10 force constants in VASP, 2 runs (100 atoms): 721 to 986 s each on 16 vCPUs (AMD EPYC).", "r²SCAN+rVV10 elastic constants in VASP, 6 runs (100 atoms): 1,183 to 1,726 s each on 16 vCPUs (AMD EPYC).", "HSE06 levels in VASP, 4 runs (100 atoms): 184 to 265 s each on 16 vCPUs (AMD EPYC).", "r²SCAN optical spectrum in VASP, 4 runs (100 atoms): 748 to 874 s each on 16 vCPUs (AMD EPYC).", "r²SCAN response to a field in VASP, with no result, 2 runs: 172 to 7,608 s each on 16 vCPUs (AMD EPYC)."]}